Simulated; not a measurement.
{"formula": "LaAgMo2O8", "space_group": "P-3m1", "property": "band gap", "method": {"name": "HSE06, without phonons or spin–orbit coupling, but for the values that name the coupling", "program": "dft"}, "caution": "The crystal's structure or ground state is in some doubt; see the notes after the results.", "structure": {"cell": {"a": 6.081, "c": 6.718}, "sites": [["Ag", "1a", 0, 0, 0], ["La", "1b", 0, 0, 0.5], ["Mo", "2d", "1/3", "2/3", 0.179], ["O", "2d", "1/3", "2/3", 0.9245], ["O", "6i", 0.1724, 0.8276, 0.2655]], "relaxed_in": "r²SCAN", "starting_structure": "a calculated one from the Alexandria database"}, "values": {"band_gap_eV": 4.75, "gap_type": "direct", "valence_top_at": "A", "conduction_bottom_at": "A", "least_direct_gap_eV": 4.75, "band_gap_with_spin_orbit_eV": 4.68}, "ground_state": {"method": "r²SCAN", "program": "dft", "energy_above_hull_meV_per_atom": 100, "band_gap_eV": 3.55, "magnetic_order": "none"}, "notes_on_the_results": {"notes": ["The valence bands are as high at Γ, to within 0.01 eV.", "The gap with spin–orbit coupling is HSE06's, less the 0.07 eV that the coupling takes from the gap in r²SCAN on this structure.", "The remaining notes are on the crystal's structure and ground state.", "The crystal lies 100 meV per atom above another structure of this formula, one from Alexandria in space group I-4."], "on_the_method": {"known_error": "In our tests on 35 oxides of early transition metals to which it gave over 4 eV, HSE06's gap was always wider than the measured one, mostly an edge of absorption, by 1.0 eV on average."}}, "run_times": {"this_property": ["HSE06 single point with band energies (12 atoms, 3×3×3 k-mesh, bands at 6 k-points): 16 s on 16 vCPUs (AMD EPYC).", "r²SCAN+SOC single point with band energies (12 atoms, 4×4×4 k-mesh, with a search for the band edges over many further k-points): 10 s on 16 vCPUs (AMD EPYC).", "Together these used 6.9 vCPU-minutes.", "Of these, the runs added for a study of the band edges with spin–orbit coupling (methods run: r²SCAN+SOC) used 2.7 vCPU-minutes.", "A calculation may also rest on runs that weren't added for it."]}}